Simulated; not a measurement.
{"formula": "TlMnNpTe3", "space_group": "P2_1/m", "property": "magnetic ground state among collinear orders", "method": {"name": "r²SCAN+rVV10", "program": "dft", "known_error": "On compounds of Ce, Yb and the actinides in our tests, it told rightly whether a magnet has a net moment or is an antiferromagnet in 29 of 41, and gave moments to 30 of 43 that have no magnetic order."}, "notes": ["The moments are spins alone, and a site's is that within a sphere whose radius is about 0.4 of its atom's shortest bond.", "A label such as Te1 counts that element's sites, in the structure's order.", "The values with spin–orbit coupling rest on a further run, with no atom moved and the spins started along c. All the others leave it out. A small change in an actinide's spin doesn't show that the coupling matters little.", "A partly filled 5f shell has several states in r²SCAN, and a calculation can end in one that is up to 0.1 eV per atom above the lowest, with another gap and another ranking of the magnetic orders.", "The moments on neptunium are the spins alone, without the orbital moment, which opposes the spin and is usually as large or larger. The real moments on neptunium, and their order, may be quite different, or they may vanish.", "With moments on an open 5f shell, the gap in r²SCAN+rVV10 was typically one to two thirds of HSE06's in our tests, both without spin–orbit coupling, which may narrow them.", "With spin–orbit coupling a gap in r²SCAN+rVV10 is usually too narrow, so it needn't be nearer the real one than the gap without."], "caution": "Some of these results are doubtful; see the notes after them.", "structure": {"cell": {"a": 9.509, "b": 4.467, "c": 10.064, "beta": 104.47}, "sites": [["Tl", "2e", 0.1956, 0.25, 0.2207], ["Mn", "2e", 0.0791, 0.25, 0.5971], ["Np", "2e", 0.6709, 0.25, 0.1459], ["Te", "2e", 0.1015, 0.25, 0.8696], ["Te", "2e", 0.5508, 0.25, 0.8267], ["Te", "2e", 0.7895, 0.25, 0.4766]], "relaxed_in": "r²SCAN+rVV10", "starting_structure": "a calculated one from the Alexandria database"}, "values": {"magnetic_order": "antiferromagnetic", "kind_of_order_is_decided_in_this_method": false, "net_moment_μB_per_formula_unit": 0.0, "site_moments_μB": {"Mn": [4.23, -4.23], "Np": [3.78, -3.78], "Te1": [0.05, -0.05], "Te2": [0.07, -0.07]}, "with_spin_orbit": {"sizes_of_spin_moments_μB": {"Mn": 4.22, "Np": 3.64}}, "without_it_on_the_same_k_points": {"sizes_of_spin_moments_μB": {"Mn": 4.23, "Np": 3.78}}, "list_of_orders_from_another_structure_or_filling": [{"order": "the ground state's order (spins opposed in all of the Mn–Mn pairs at 3.22 Å, all of the Mn–Np pairs at 3.76 Å, none of the Np–Np pairs at 4.41 Å, all of the Mn–Np pairs at 7.43 Å and none at 7.45 Å)", "energy_meV_per_magnetic_atom": -189}, {"order": "spins opposed in all of the Mn–Mn pairs at 3.22 Å, all of the Mn–Np pairs at 3.76 Å, none of the Np–Np pairs at 4.41 Å, all of the Mn–Np pairs at 7.43 Å and all at 7.45 Å", "energy_meV_per_magnetic_atom": -189}, {"order": "spins opposed in all of the Mn–Mn pairs at 3.22 Å, all of the Mn–Np pairs at 3.76 Å, all of the Np–Np pairs at 4.41 Å, all of the Mn–Np pairs at 7.43 Å and none at 7.45 Å", "energy_meV_per_magnetic_atom": -184}, {"order": "Mn opposed to Np (spins opposed in none of the Mn–Mn pairs at 3.22 Å, all of the Mn–Np pairs at 3.76 Å, none of the Np–Np pairs at 4.41 Å, all of the Mn–Np pairs at 7.43 Å and all at 7.45 Å)", "energy_meV_per_magnetic_atom": -123}, {"order": "parallel spins", "energy_meV_per_magnetic_atom": 0}]}, "ground_state": {"method": "r²SCAN+rVV10", "program": "dft", "energy_above_hull_meV_per_atom": 18}, "notes_on_the_results": {"notes": ["By their coarse meshes of k-points, the list's energies can be several meV off.", "The runs in the list of orders had another structure, spin state or filling of the orbitals than the ground state, so their energies don't measure the coupling of its spins.", "Spins are opposed in all of the Mn–Mn pairs at 3.10 Å and in all of the Mn–Np pairs at 3.78 Å.", "This is the lowest state found from 26 collinear starts. The list's distances and energies, per Mn or Np atom, are from rougher runs with fewer k-points, on the structure relaxed from parallel spins. With the two compared states relaxed and with the full k-points, this state lies 201 meV per Mn or Np atom below parallel spins. The list leaves out further states, from −183 up. In the list, the state at 0 is a metal.", "The ground state's band edges weren't searched for again with spin–orbit coupling, so its gap with that may be too wide.", "Its orders lie further apart than couplings of spins could put them, mostly by their fillings of the 5f orbitals, so the order is in doubt."]}}